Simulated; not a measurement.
{"film": "amorphous La₂Hf₂O₇", "guest": "Sb", "method": "Plane-wave PAW DFT in our DFT code, at Γ, in fixed periodic cells with one added atom of the guest. Many starts were proposed by a learned potential, and r²SCAN found every structure here, with a cutoff of 330 eV, coarse grids and a held total spin. Energies are single points at those structures, with a free spin and the program's search for lower electronic states, in r²SCAN, r²SCAN+rVV10 and PBEsol at 570 eV, and in HSE06 and DD-PBE0 at 510 eV. (The cutoffs are smooth, and the program's warnings quote their upper ends, 10% higher.) Another method may prefer another site, spin or path than r²SCAN's. DD-PBE0 is PBE0 with 1/ε∞ of exact exchange, here 0.24. A full shell with a wide gap was tested for a magnetic state only in r²SCAN. There is no spin–orbit coupling, and no thermal or zero-point term. A cell's highest filled and lowest empty Kohn–Sham levels are given where they lie at the guest, shifted for its images, which can put them outside the gap.", "cells": "The film is modelled by 6 periodic cells, with no surface, which were chosen from 8 for a low energy and a wide gap. First the learned potential PET-MAD-S 1.6 quenched them from the melt at a median rate of about 80 K/ps, with springs to keep hot anions from pairing. r²SCAN, in an earlier build of our DFT code, then aged each by keeping whichever of over 100 local disturbances lowered it, and r²SCAN+rVV10 relaxed it to zero stress. This record uses 2 of them.", "check_against_measurements": "We found no measured energy of solution or charge level to check these against. Ten ions' bonds in silica, two silicate glasses and As₂Se₃ were a mean of 3.7% from those in X-ray absorption, and mostly too long, which missed our mark of 3%. The measured ions have compensating charges nearby, which these lack, and six are in a glass of another composition.", "known_errors": "Cells scatter by a median 0.14 eV, and in 10 trials another seed's first search moved the stablest energy by a mean of 0.15 eV (each about 6% of a typical one), and at worst by 0.65 eV. In cells four times as large, 9 energies at charge +1 moved by a mean of 0.02 eV (about 1%), 16 at +2 by 0.10 eV (2%), and 10 at higher charges by 0.25 eV (5%), and at worst by 0.53 eV. About a tenth of charged sites have a potential that is centred away from the guest, and can be further off. VASP's r²SCAN, at the same structures, differed from 21 energies of solution by a mean of 0.04 eV (1.5%). A search twice as hard found a site over 0.1 eV lower for 16 of 81 charges, and ended that much higher for 3. Real films have rarer and deeper sites, and other defects, than a few small cells do, and their density may differ.", "film_alone": {"atoms_in_a_cell": {"Hf": 20, "La": 20, "O": 70}, "density_g_per_cm3": 7.73, "r²SCAN_permittivity_at_Γ_as_a_median_of_three_cells": {"static": 21.91, "optical": 4.13}, "gap_at_Γ_eV": {"r²SCAN": 4.1, "r²SCAN+rVV10": 4.03, "PBEsol": 3.6, "HSE06": 5.19, "DD-PBE0": 5.84}}, "definitions": "An energy of solution is that of moving one atom from its own crystal (rhombohedral Sb, relaxed in each semilocal method on a dense mesh), or from the vacuum, to the lowest site found in a cell. Any electrons go to or from the middle of that method's gap. A real contact sets another Fermi level, and each eV higher adds the charge × 1 eV, so a negative energy needn't mean that the metal dissolves. A charge is the whole cell's, and needn't be the guest's oxidation state. Its images are corrected by Kumagai and Oba's scheme. Charges from −1 to +5 were tried. A learned potential relaxed over 100 starts in a cell, in its voids and its bonds, and at each charge r²SCAN relaxed the lowest few and some others. In cell 1 r²SCAN also started from low sites found there for Cr, Ir and Mg. In cell 2 r²SCAN also started from low sites found there for Au and W. The guest replaces no atom, so a slow reaction with the film could end lower. A charge has values only if r²SCAN leaves no loose electron, hole or spin in the film in at least half of the cells, though the film's own bonds may take up or give a pair of electrons. A level under 0 or over the gap lies in a band. Two of the film's atoms count as bonded up to 0.33 Å over their covalent radii's sum, unless both are Si, Ge, B or P and they share two or more N, O or C neighbours. A bond is listed as broken or made only if their distance also changes by over 0.5 Å, and a metal's contacts with metals, Si or Ge aren't listed.", "stablest_charge_at_mid-gap": {"r²SCAN": "+3", "r²SCAN+rVV10": "+3", "PBEsol": "+3", "HSE06": "+3", "DD-PBE0": "+3"}, "its_mean_energy_of_solution_eV": {"from_its_crystal": {"r²SCAN": 1.25, "r²SCAN+rVV10": 0.87, "PBEsol": 0.96}, "from_the_free_atom": {"r²SCAN": -1.29, "r²SCAN+rVV10": -1.92, "PBEsol": -2.14, "HSE06": -1.68, "DD-PBE0": -1.71}}, "references'_moments_μB": {"the_free_atom": 3.0}, "mean_charge_levels_over_the_valence_edge_eV": {"r²SCAN": {"+5/+3": 0.93, "+3/+1": 2.39, "+1/−1": 2.49}, "r²SCAN+rVV10": {"+5/+3": 0.92, "+3/+1": 2.37, "+1/−1": 2.46}, "PBEsol": {"+5/+3": 0.66, "+3/+1": 2.14, "+1/−1": 2.27}, "HSE06": {"+5/+3": 1.66, "+3/+1": 3.15, "+1/−1": 3.23}, "DD-PBE0": {"+5/+3": 1.99, "+3/+1": 3.47, "+1/−1": 3.56}}, "methods_agree_on": {"the_stablest_charge": true, "the_sign_from_its_crystal": true, "the_sign_from_the_free_atom": true}, "by_charge": {"−1": {"mean_from_its_crystal_eV": {"r²SCAN": 2.8, "r²SCAN+rVV10": 2.49, "PBEsol": 2.59}, "mean_from_the_free_atom_eV": {"r²SCAN": 0.26, "r²SCAN+rVV10": -0.3, "PBEsol": -0.51, "HSE06": 0.7, "DD-PBE0": 0.67}, "r²SCAN_lowest_sites": {"cell 1": {"from_its_crystal_eV": 2.57, "charge_correction_in_that_eV": 0.11, "film's_bonds_changed": {"broken": {"Hf–O": 1, "La–O": 8}, "made": {"Hf–O": 1, "La–O": 7}}, "neighbours_Å": "O 2.28, O 2.65, Hf 3.00, La 3.13, La 3.61, La 3.82", "guest's_Bader_charge_e": -0.47, "cell's_moment_μB": 0, "highest_filled_level": {"over_the_film's_valence_edge_eV": 1.7, "share_on_the_guest": 0.52}, "lowest_empty_level": {"over_the_film's_valence_edge_eV": 3.92, "share_on_the_guest": 0.34}, "atoms_within_3.6_Å_of_the_guest_xyz": "O -2.18 0.05 -0.67; O 2.59 -0.47 0.28; Hf 2.55 1.57 0.04; La 0.37 -1.27 -2.84; La -2.70 -0.42 1.76; O 0.33 -2.45 2.27; O -1.53 -2.43 -1.88; La 2.05 -1.05 2.63; O 1.60 3.04 0.90; O 1.32 -3.07 -1.32"}, "cell 2": {"from_its_crystal_eV": 3.03, "charge_correction_in_that_eV": 0.15, "film's_bonds_changed": {"broken": {"Hf–O": 2, "La–O": 19}, "made": {"Hf–O": 2, "La–O": 19}}, "neighbours_Å": "O 2.11, Hf 3.05, Hf 3.11, La 3.55, La 3.88", "guest's_Bader_charge_e": -0.39, "cell's_moment_μB": 0, "highest_filled_level": {"over_the_film's_valence_edge_eV": 1.93, "share_on_the_guest": 0.41}, "atoms_within_3.6_Å_of_the_guest_xyz": "O -1.89 -0.95 0.02; O 1.39 1.57 -1.70; O 2.90 -0.66 -0.38; Hf -0.65 2.13 -2.08; Hf 1.20 -1.08 2.66; O -0.84 -1.66 2.61; La -0.87 -2.03 -2.48; O -1.33 0.39 -3.03; Hf -2.64 -0.72 1.93; Hf 2.51 0.00 -2.24; O -2.36 2.30 -0.76; Hf 2.01 -2.75 -0.53; O 1.58 -1.94 -2.42; La -1.01 3.24 1.02; O 1.61 -2.84 1.46"}}}, "0": {"mean_from_its_crystal_eV": {"r²SCAN": 2.73, "r²SCAN+rVV10": 2.41, "PBEsol": 2.4}, "mean_from_the_free_atom_eV": {"r²SCAN": 0.19, "r²SCAN+rVV10": -0.38, "PBEsol": -0.7, "HSE06": 0.42, "DD-PBE0": 0.39}, "r²SCAN_lowest_sites": {"cell 1": {"from_its_crystal_eV": 2.71, "film's_bonds_changed": {"made": {"La–O": 1}}, "neighbours_Å": "O 2.11, O 2.43, La 3.15, Hf 3.46", "guest's_Bader_charge_e": 0.09, "cell's_moment_μB": 1.0, "guest's_Hirshfeld_moment_μB": 0.56, "highest_filled_level": {"over_the_film's_valence_edge_eV": 1.45, "share_on_the_guest": 0.47}, "lowest_empty_level": {"over_the_film's_valence_edge_eV": 2.47, "share_on_the_guest": 0.51}, "atoms_within_3.6_Å_of_the_guest_xyz": "O 1.05 1.79 0.37; O -1.64 -1.43 -1.07; La -1.19 2.80 0.17; La -0.22 -3.14 0.18; O 0.75 -1.98 -2.40; Hf -3.16 -0.47 -0.31; O 3.28 -0.82 0.28; O 1.10 -2.49 2.13; Hf 2.57 -1.68 -1.60; La 2.60 1.12 2.01; La -0.97 -0.49 -3.32; O 2.89 0.35 -2.04; O -3.01 -1.06 1.65"}, "cell 2": {"from_its_crystal_eV": 2.75, "film's_bonds_changed": {"broken": {"Hf–O": 2, "La–O": 21}, "made": {"Hf–O": 3, "La–O": 17}}, "neighbours_Å": "O 2.08, O 2.58, O 2.59, La 3.40, La 3.83", "guest's_Bader_charge_e": 0.16, "cell's_moment_μB": 1.0, "guest's_Hirshfeld_moment_μB": 0.44, "highest_filled_level": {"over_the_film's_valence_edge_eV": 1.95, "share_on_the_guest": 0.41}, "lowest_empty_level": {"over_the_film's_valence_edge_eV": 3.0, "share_on_the_guest": 0.39}, "atoms_within_3.6_Å_of_the_guest_xyz": "O -1.85 -0.94 0.00; O -0.63 0.14 2.50; O 1.28 1.39 -1.77; O 2.91 -0.79 -0.42; Hf 0.83 -1.37 2.67; Hf -0.73 2.03 -2.27; O -1.24 0.17 -3.01; O -2.39 2.18 -0.93; Hf -2.66 -0.77 1.92; La -1.02 3.13 0.82; Hf 2.52 -0.11 -2.29; O 1.53 -2.03 -2.41; Hf 2.00 -2.87 -0.57; La -0.90 -2.27 -2.58; O 1.62 -2.84 1.44"}}}, "+1": {"mean_from_its_crystal_eV": {"r²SCAN": 1.93, "r²SCAN+rVV10": 1.59, "PBEsol": 1.65}, "mean_from_the_free_atom_eV": {"r²SCAN": -0.61, "r²SCAN+rVV10": -1.2, "PBEsol": -1.45, "HSE06": -0.56, "DD-PBE0": -0.6}, "r²SCAN_lowest_sites": {"cell 1": {"from_its_crystal_eV": 1.98, "charge_correction_in_that_eV": -0.01, "film's_bonds_changed": {"broken": {"La–O": 1}, "made": {"La–O": 4}}, "neighbours_Å": "O 2.05, O 2.10, O 2.62, La 3.10", "guest's_Bader_charge_e": 0.76, "cell's_moment_μB": 0, "highest_filled_level": {"over_the_film's_valence_edge_eV": 1.96, "share_on_the_guest": 0.49}, "atoms_within_3.6_Å_of_the_guest_xyz": "O -1.81 -0.93 0.25; O 0.67 -1.16 1.61; O 2.00 1.34 1.04; O -0.24 2.16 -2.05; La -0.52 2.98 0.69; La 1.14 -3.14 -0.25; Hf 2.67 -0.48 1.99; O -0.36 -2.78 -1.96; O -2.55 1.53 1.71; La -2.35 -1.74 -2.01; O -2.78 0.68 -2.11"}, "cell 2": {"from_its_crystal_eV": 1.88, "charge_correction_in_that_eV": -0.01, "film's_bonds_changed": {"broken": {"Hf–O": 2, "La–O": 16}, "made": {"Hf–O": 1, "La–O": 17}}, "neighbours_Å": "O 2.06, O 2.08, O 2.59, La 3.42", "guest's_Bader_charge_e": 0.73, "cell's_moment_μB": 0, "highest_filled_level": {"over_the_film's_valence_edge_eV": 1.61, "share_on_the_guest": 0.4}, "atoms_within_3.6_Å_of_the_guest_xyz": "O -1.87 -0.86 0.08; O 0.72 0.51 1.88; O 1.33 1.43 -1.70; O 2.90 -0.75 -0.33; O -1.11 0.17 -2.88; Hf -0.69 2.09 -2.17; Hf 1.09 -1.37 2.66; O -0.90 -1.88 2.57; O -2.36 2.22 -0.84; Hf 2.56 -0.07 -2.21; La -0.96 3.14 0.96; Hf -2.72 -0.82 1.96; O 1.56 -2.00 -2.36; Hf 2.02 -2.84 -0.53; La -0.86 -2.31 -2.57"}}}, "+2": {"mean_from_its_crystal_eV": {"r²SCAN": 1.94, "r²SCAN+rVV10": 1.58, "PBEsol": 1.7}, "mean_from_the_free_atom_eV": {"r²SCAN": -0.6, "r²SCAN+rVV10": -1.22, "PBEsol": -1.4, "HSE06": -0.72, "DD-PBE0": -0.75}, "r²SCAN_lowest_sites": {"cell 1": {"from_its_crystal_eV": 1.85, "charge_correction_in_that_eV": 0.24, "film's_bonds_changed": {"broken": {"Hf–O": 1, "La–O": 9}, "made": {"Hf–O": 1, "La–O": 6}}, "neighbours_Å": "O 1.99, O 2.04, O 2.63, La 3.25", "guest's_Bader_charge_e": 1.26, "cell's_moment_μB": 1.0, "guest's_Hirshfeld_moment_μB": 0.55, "highest_filled_level": {"over_the_film's_valence_edge_eV": 1.54, "share_on_the_guest": 0.49}, "lowest_empty_level": {"over_the_film's_valence_edge_eV": 2.81, "share_on_the_guest": 0.48}, "atoms_within_3.6_Å_of_the_guest_xyz": "O 0.43 1.85 -0.61; O -1.75 0.22 -1.03; O 2.62 0.22 0.10; O -1.88 1.54 1.38; O -2.05 -1.72 1.21; Hf -3.06 -0.12 0.48; O 1.32 0.79 2.81; La 0.59 -3.12 -0.71; Hf 2.51 1.90 -1.13; La -0.94 1.67 -2.82; La 0.60 2.83 1.81; O 1.60 1.02 -2.90; Hf 2.82 -0.26 2.10"}, "cell 2": {"from_its_crystal_eV": 2.03, "charge_correction_in_that_eV": 0.14, "film's_bonds_changed": {"broken": {"Hf–O": 2, "La–O": 17}, "made": {"Hf–O": 1, "La–O": 18}}, "neighbours_Å": "O 2.00, O 2.00, O 2.57, La 3.56", "guest's_Bader_charge_e": 1.23, "cell's_moment_μB": 1.0, "guest's_Hirshfeld_moment_μB": 0.44, "highest_filled_level": {"over_the_film's_valence_edge_eV": 1.22, "share_on_the_guest": 0.4}, "lowest_empty_level": {"over_the_film's_valence_edge_eV": 2.33, "share_on_the_guest": 0.4}, "atoms_within_3.6_Å_of_the_guest_xyz": "O 0.62 0.62 1.80; O -1.87 -0.69 0.17; O 1.23 1.57 -1.61; O 2.78 -0.59 -0.28; O -1.13 0.29 -2.87; Hf 1.03 -1.18 2.83; Hf -0.74 2.24 -2.23; O -2.27 2.25 -0.81; O 1.51 -1.85 -2.29; O -0.95 -1.72 2.67; Hf 2.51 0.09 -2.19; Hf 1.99 -2.71 -0.48; O 1.58 -2.64 1.55; Hf -2.77 -0.67 2.04; O 0.01 -3.47 -0.70; La -0.90 -2.25 -2.60"}}}, "+3": {"mean_from_its_crystal_eV": {"r²SCAN": 1.25, "r²SCAN+rVV10": 0.87, "PBEsol": 0.96}, "mean_from_the_free_atom_eV": {"r²SCAN": -1.29, "r²SCAN+rVV10": -1.92, "PBEsol": -2.14, "HSE06": -1.68, "DD-PBE0": -1.71}, "r²SCAN_lowest_sites": {"cell 1": {"from_its_crystal_eV": 1.0, "charge_correction_in_that_eV": 0.58, "film's_bonds_changed": {"broken": {"Hf–O": 1, "La–O": 10}, "made": {"Hf–O": 1, "La–O": 6}}, "neighbours_Å": "O 1.98, O 2.02, O 2.13, O 2.27, La 3.44", "guest's_Bader_charge_e": 1.89, "cell's_moment_μB": 0, "atoms_within_3.6_Å_of_the_guest_xyz": "O 0.61 1.68 -0.83; O -1.45 1.00 0.99; O -1.59 0.04 -1.41; O 1.16 0.47 1.89; O -1.89 -1.94 0.74; O 2.91 0.02 -0.40; Hf -2.99 -0.40 -0.02; La 0.91 2.86 1.49; Hf 2.98 -0.42 1.59; La 0.75 -3.16 -1.12; Hf 2.65 1.73 -1.52; La -0.78 1.44 -3.18"}, "cell 2": {"from_its_crystal_eV": 1.5, "charge_correction_in_that_eV": 0.48, "film's_bonds_changed": {"broken": {"La–O": 7}, "made": {"La–O": 6}}, "neighbours_Å": "O 1.93, O 1.98, O 2.13, O 2.37, La 3.13", "guest's_Bader_charge_e": 1.88, "cell's_moment_μB": 0, "highest_filled_level": {"over_the_film's_valence_edge_eV": -0.34, "share_on_the_guest": 0.25}, "atoms_within_3.6_Å_of_the_guest_xyz": "O 0.46 -1.73 -0.71; O 0.73 0.80 -1.66; O -1.84 0.66 -0.85; O 2.02 0.81 0.94; O -1.60 -2.29 1.41; La -2.27 -0.18 2.15; O -1.40 2.15 1.81; Hf -1.15 1.13 -2.81; O -1.20 -0.91 -3.08; La 3.15 1.14 -1.19"}}}, "+4": {"mean_from_its_crystal_eV": {"r²SCAN": 2.91, "r²SCAN+rVV10": 2.5, "PBEsol": 2.69}, "mean_from_the_free_atom_eV": {"r²SCAN": 0.37, "r²SCAN+rVV10": -0.29, "PBEsol": -0.41, "HSE06": -0.03, "DD-PBE0": -0.07}, "r²SCAN_lowest_sites": {"cell 1": {"from_its_crystal_eV": 2.73, "charge_correction_in_that_eV": 0.96, "film's_bonds_changed": {"broken": {"Hf–O": 1, "La–O": 5}, "made": {"La–O": 4}}, "neighbours_Å": "O 1.95, O 2.01, O 2.04, O 2.04, O 2.49, La 3.35", "guest's_Bader_charge_e": 2.28, "cell's_moment_μB": 1.0, "guest's_Hirshfeld_moment_μB": 0.29, "highest_filled_level": {"over_the_film's_valence_edge_eV": -0.03, "share_on_the_guest": 0.27}, "lowest_empty_level": {"over_the_film's_valence_edge_eV": 1.07, "share_on_the_guest": 0.29}, "atoms_within_3.6_Å_of_the_guest_xyz": "O -0.07 -1.52 -1.21; O 1.97 0.39 0.01; O -1.90 -0.58 0.43; O 0.56 -1.20 1.54; O -0.04 1.52 -1.98; Hf 2.57 -0.54 1.96; La -0.78 3.10 1.01; La 1.31 -3.23 -0.17; La -2.57 -1.55 -1.88; O -2.87 0.72 -2.04"}, "cell 2": {"from_its_crystal_eV": 3.1, "charge_correction_in_that_eV": 0.69, "film's_bonds_changed": {"broken": {"Hf–O": 4, "La–O": 14}, "made": {"Hf–O": 4, "La–O": 14}}, "neighbours_Å": "O 1.98, O 1.99, O 2.08, O 2.20, O 2.38", "guest's_Bader_charge_e": 2.27, "cell's_moment_μB": 1.0, "guest's_Hirshfeld_moment_μB": 0.28, "highest_filled_level": {"over_the_film's_valence_edge_eV": 0.17, "share_on_the_guest": 0.28}, "lowest_empty_level": {"over_the_film's_valence_edge_eV": 1.19, "share_on_the_guest": 0.28}, "atoms_within_3.6_Å_of_the_guest_xyz": "O 0.62 1.36 1.30; O -1.21 -0.73 1.40; O 0.92 -1.85 0.28; O -1.97 0.06 -0.97; O 2.12 0.53 -0.93; Hf 1.44 -2.44 -1.55; Hf -3.13 0.02 0.91; O 0.96 -1.08 -2.98; Hf 1.37 0.52 3.01; O 0.48 2.30 -2.40; O 2.75 -0.51 1.94; O -0.64 -2.90 -1.72"}}}, "+5": {"mean_from_its_crystal_eV": {"r²SCAN": 3.48, "r²SCAN+rVV10": 3.07, "PBEsol": 3.24}, "mean_from_the_free_atom_eV": {"r²SCAN": 0.94, "r²SCAN+rVV10": 0.28, "PBEsol": 0.14, "HSE06": 0.18, "DD-PBE0": 0.15}, "r²SCAN_lowest_sites": {"cell 1": {"from_its_crystal_eV": 3.29, "charge_correction_in_that_eV": 1.65, "film's_bonds_changed": {"broken": {"Hf–O": 1, "La–O": 4}, "made": {"La–O": 4}}, "neighbours_Å": "O 1.91, O 1.91, O 1.95, O 1.97, O 2.01", "guest's_Bader_charge_e": 2.94, "cell's_moment_μB": 0, "lowest_empty_level": {"over_the_film's_valence_edge_eV": 2.77, "share_on_the_guest": 0.21}, "atoms_within_3.6_Å_of_the_guest_xyz": "O 0.58 1.49 -1.03; O 0.97 -1.63 0.24; O -1.60 0.75 0.81; O -1.27 -0.56 -1.40; O 1.10 0.46 1.62; O 3.00 -0.16 -0.67; Hf -3.00 -0.76 -0.15; O -1.99 -2.40 0.57; Hf 2.79 -0.79 1.29; La 0.95 2.86 1.43; La 0.27 -3.17 -1.43; Hf 2.63 1.57 -1.71"}, "cell 2": {"from_its_crystal_eV": 3.68, "charge_correction_in_that_eV": 1.19, "film's_bonds_changed": {"broken": {"Hf–O": 3, "La–O": 15}, "made": {"Hf–O": 4, "La–O": 11}}, "neighbours_Å": "O 1.92, O 1.93, O 1.97, O 1.99, O 2.00", "guest's_Bader_charge_e": 2.92, "cell's_moment_μB": 0, "lowest_empty_level": {"over_the_film's_valence_edge_eV": 2.57, "share_on_the_guest": 0.24}, "atoms_within_3.6_Å_of_the_guest_xyz": "O -1.55 0.17 -1.13; O 0.56 1.45 1.15; O -1.29 -0.62 1.36; O 0.72 -1.85 0.16; O 1.64 0.28 -1.11; Hf 1.33 -2.33 -1.71; O 2.64 -0.42 1.77; Hf 1.29 0.61 2.90; Hf -3.20 0.09 0.86; O -0.73 -2.82 -1.86; O 0.41 2.39 -2.51; O 0.87 -1.10 -3.25"}}}}, "run_times": ["the guest's starting places, by geometry alone, 2 runs: 8 to 10 s each on 4 vCPUs (AMD EPYC 9755).", "relaxations with a learned potential, and not DFT, 28 runs (111 atoms): 5 to 19 s each on one shared H100.", "relaxations at each charge, in r²SCAN at the searches' cutoff, in our DFT code, 2 runs (111 atoms): 284 to 315 s each on one H100.", "relaxations at each charge, in r²SCAN at the searches' cutoff, in our DFT code, 15 runs (111 atoms): 382 to 4,733 s each on 4 vCPUs (AMD EPYC 9755).", "relaxations of the film with the guest taken out, in r²SCAN at the searches' cutoff, in our DFT code, 9 runs (110 atoms): 342 to 1,920 s each on 4 vCPUs (AMD EPYC 9755).", "single points in r²SCAN, with the search for lower states, in our DFT code, 10 runs (110 atoms): 116 to 1,059 s each on 8 vCPUs (AMD EPYC 9755).", "single points in r²SCAN, then r²SCAN+rVV10, then PBEsol, with the search for lower states, in our DFT code, 16 runs (110 to 111 atoms): 268 to 1,022 s each on 8 vCPUs (AMD EPYC 9755, Intel Xeon).", "single points in HSE06, then DD-PBE0, with the search for lower states, in our DFT code, 16 runs (110 to 111 atoms): 18 to 56 s each on one H100.", "the free atom in r²SCAN, in our DFT code (1 atoms): 38 s on 8 vCPUs (AMD EPYC).", "the free atom in r²SCAN+rVV10, in our DFT code (1 atoms): 64 s on 8 vCPUs (AMD EPYC).", "the free atom in PBEsol, in our DFT code (1 atoms): 25 s on 8 vCPUs (AMD EPYC).", "the free atom in HSE06, in our DFT code (1 atoms): 30 s on 8 vCPUs (AMD EPYC).", "the free atom in DD-PBE0, in our DFT code (1 atoms): 46 s on 8 vCPUs (AMD EPYC).", "the guest's own crystal, relaxed in r²SCAN, in our DFT code (2 atoms): 23 s on 8 vCPUs (AMD EPYC).", "the guest's own crystal, relaxed in r²SCAN+rVV10, in our DFT code (2 atoms): 21 s on 8 vCPUs (AMD EPYC).", "the guest's own crystal, relaxed in PBEsol, in our DFT code (2 atoms): 15 s on 8 vCPUs (AMD EPYC)."]}